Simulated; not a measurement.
{"kind": "the pinning of a ferroelectric domain wall by a point defect", "material": "Hf₀.₅Zr₀.₅O₂ (ordered, in planes that alternate along c)", "phase": "the polar orthorhombic phase (Pca2₁), with its long axis a, its polar and spacer layers of oxygen stacked along b, and its polar axis c. Its non-polar parent is taken as the cubic fluorite", "condition": "on its own relaxed lattice", "wall": "180° wall on (100), with the tetragonal pattern reversed and the polar layers in register", "domains": "B is A under the operation (a,b,−c) about a cation's site of the cubic fluorite. The tetragonal pattern is the oxygen columns' alternating shift along a.", "route": "As the wall moves, the threefold oxygens pass through the cations' plane, into the next tetrahedron along c.", "defect": "Si in place of Hf, neutral", "site": "at (0, 0, 0) of the non-polar parent's cell", "method": "Plane-wave PAW DFT at 0 K, with no applied field and no zero-point energy, in our DFT code, whose builds are named with the runs below. The main method is r²SCAN+rVV10, on whose forces the structures were relaxed. The periodic cell has 192 sites and two walls, and is 42 Å long. Its vectors are held at the clean cell's, midway through a step. The defect repeats every 7.1 Å along the wall, one to 51 Å², and every energy is for that area. One wall was put at 6 places, 2.6 Å apart. At each, the defect began on its own site, wherever the switching had carried that, and its diffusion wasn't searched. Deep in a domain the defect lies 11.8 Å or more from either wall. Each time DFT relaxed it, the learned potential PET-MAD then relaxed 11 shaken copies, and DFT tried the lowest other forms that it found, and those from the wall's other places, if any. PET-MAD also relaxed up to 10 starts each time with one nearby oxygen moved by about 1 Å. DFT tried up to three low forms from those, and any like forms from the other places, short of a hop, which lowered 1 of the 8 structures, by up to 0.02 eV. The cell's second wall has a slightly higher form than the first, and fell out of it in 1 of the relaxations. Each time it was put back and the cell relaxed again, so that its fall wouldn't count as the defect's. At its lowest place, the host's moves and any empty site count from a clean cell whose wall lies only about there, which can shift them by 0.1 Å or more. A climbing elastic band joins each place to the next. It began on the clean wall's path, and on another too where PET-MAD found a lower one from other orders of the moving rows. The values in r²SCAN, PBEsol, LDA and HSE06 are single points on the main method's structures, stretched to each one's own lattice, which tend to agree better than separate relaxations would. Our DFT code's energies are on a shifted 2×2×1 k-mesh, at a cutoff of 540 eV (510 in HSE06). Its search for lower electronic states was on for each of those points, which were closed shells, without spin.", "numerical_checks": "For 55 cases in AlN, GaN and ZnO, a cell of 1.5 or 2 times the area, with longer columns, changed 54 bindings by 0.012 eV on average (7% of their mean size, and 0.15 eV at most, though some under 0.04 eV rose by half or more), and one by 0.22 eV, or 46% (GaN's N vacancy with a charge of +3, which took another form in the wider cell). But the barrier through the defect, less the clean wall's, fell in 46 of the 47 that have one, on average by about 100% of its mean size, and in nine enough to change its sign. For three defects in PbTiO₃, at 2.25 times the area, those two changes were 27% and 87%. For six at HfO₂'s Pbca wall, at twice the area, they were 7% and 104%, and for a charged vacancy the second changed sign. At another of HfO₂'s (010) walls three bindings fell by 8 to 38%, most for a charged vacancy that had held the wall partway through a step. So barriers, and such bindings, hold only for the cell that is named. Other walls of fluorites, and the niobates, hadn't been compared so. In 16 cases VASP's bindings on the same structures differed by 4% on average. Three times as many shaken copies changed none of 15 defects in AlN, HfO₂ and PbTiO₃ by over 1 meV, but shakes can miss a lower form altogether. Only fluorites can have had such starts, and the method says if they did. ", "series": ["The 180° wall on (100), with the tetragonal pattern reversed and the polar layers in register, moving so that the threefold oxygens pass through the cations' plane, into the next tetrahedron along c, in Hf₀.₅Zr₀.₅O₂ (ordered, in planes that alternate along c), on its own relaxed lattice, with a defect at (0, 0, 0) of the non-polar parent's cell, in a supercell of 192 sites, changing the defect", "The 180° wall on (100), with the tetragonal pattern reversed and the polar layers in register, moving so that the threefold oxygens pass through the cations' plane, into the next tetrahedron along c, with Si in place of a cation, neutral, at (0, 0, 0) of the non-polar parent's cell, in a supercell of 192 sites, changing the crystal"], "lab_check": "No measured wall energy, barrier or binding energy was found for HfO₂ or ZrO₂, so these values are unchecked. Of the first twelve 180° walls calculated in Hf₀.₅Zr₀.₅O₂, the main method's lowest is the one that is locally Pbca, which is the one that has been imaged (PMC8814215). That is a weak test, since earlier calculations agree. A preprint's line scans find more La at two of HfO₂'s walls than in the domains (arXiv:2603.15041), and our mark, set beforehand, was that La paired with a vacancy binds by over 0.05 eV at more than half of the walls. It does so at four of the six that were calculated, one of them by only 0.07 eV, and the other two give no binding, since the vacancy hops. That too is weak, as it tests only a sign, and our rule for telling a hop was settled after those runs.", "doubts": ["The defect's own distortion blurs where the wall lies, so the wall's places are only numbered, as the bands join them. A wall can slide as it relaxes, and several starts can end as one, so the numbered places needn't be those where it was put, nor evenly spaced."], "frame": "The wall lies in the xy plane, with the domain A above it and B below, and a step moves it upwards, so that B grows. From the non-polar parent, A's cations are shifted against its anions towards +x, and B's towards −x, and at a 90° wall both towards +z as well. A row is a line of atoms along x.", "meanings": "The binding energy is how far the lowest of the wall's places lies below the defect deep in the domain that it prefers. It's about zero or negative for a defect that repels the wall. The highest climb is the largest rise from any place to a later one as the wall passes, where steps beyond those calculated are taken to have the clean barrier.", "binding_energy_eV": {"r²SCAN+rVV10": 0.058, "r²SCAN": 0.067, "PBEsol": 0.088, "LDA": 0.014, "HSE06": 0.1}, "energy_deep_in_B_less_that_deep_in_A_eV": {"r²SCAN+rVV10": -0.018, "r²SCAN": -0.018, "PBEsol": -0.014, "LDA": -0.014, "HSE06": -0.016}, "clean_wall's_barrier_eV": {"r²SCAN+rVV10": 0.112, "r²SCAN": 0.105, "PBEsol": 0.116, "LDA": 0.138, "HSE06": 0.106}, "highest_climb_to_pass_the_defect_upwards_and_downwards_eV": {"r²SCAN+rVV10": [0.77, 0.846], "r²SCAN": [0.85, 0.934], "PBEsol": [0.6, 0.679], "LDA": [0.58, 0.593], "HSE06": [0.853, 0.969]}, "agreement": "The methods agree on the sign of the defect's binding energy to the wall, and span 86% of the largest value. The methods agree on the sign of the highest climb to pass the defect, in the harder direction, less the clean wall's barrier, and span 47% of the largest value.", "as_the_wall_passes": {"states": ["defect deep in A", "wall at place 1", "top of band 1", "wall at place 2", "top of band 2", "wall at place 3", "top of band 3", "wall at place 4", "top of band 4", "wall at place 5", "top of band 5", "wall at place 6", "defect deep in B"], "energies_eV": {"r²SCAN+rVV10": [0.0, 0.102, 0.322, 0.281, 0.77, 0.113, 0.603, -0.076, -0.044, -0.051, 0.606, 0.139, -0.018], "r²SCAN": [0.0, 0.104, 0.324, 0.268, 0.85, 0.155, 0.695, -0.084, -0.05, -0.055, 0.602, 0.119, -0.018], "PBEsol": [0.0, 0.091, 0.299, 0.253, 0.578, -0.004, 0.422, -0.101, -0.061, -0.071, 0.498, 0.128, -0.014], "LDA": [0.0, 0.093, 0.313, 0.267, 0.566, -0.014, 0.38, -0.027, 0.014, -0.005, 0.553, 0.151, -0.014], "HSE06": [0.0, 0.105, 0.325, 0.263, 0.853, 0.101, 0.689, -0.116, -0.077, -0.083, 0.596, 0.114, -0.016]}}, "in_r²SCAN+rVV10": {"clean_wall_energy_mJ_per_m2": 250, "single_domain": {"lattice_Å": {"a": 5.251, "b": 5.039, "c": 5.063}, "change_of_polarisation_as_the_wall_passes_by_Berry_phases_µC_per_cm2": 134.4}, "deep_in_A": {"Si in place of Hf": {"distances_to_the_nearest_counter_ions_Å": [1.67, 1.67, 1.69, 1.69, 2.6, 2.62, 2.79, 2.87], "Bader_charge": 3.3}, "furthest_move_of_a_host_atom": "O, by 0.91 Å"}, "deep_in_B": {"Si in place of Hf": {"distances_to_the_nearest_counter_ions_Å": [1.67, 1.67, 1.69, 1.69, 2.6, 2.62, 2.78, 2.86], "Bader_charge": 3.3}, "furthest_move_of_a_host_atom": "O, by 0.91 Å"}, "at_the_lowest_of_the_wall's_places": {"Si in place of Hf": {"distances_to_the_nearest_counter_ions_Å": [1.64, 1.69, 1.7, 1.71, 2.7, 2.72, 3.07, 3.13], "Bader_charge": 3.27}, "furthest_move_of_a_host_atom": "O, by 0.43 Å"}}, "from_the_last_filled_level_to_the_first_empty_one_on_the_k-mesh_deep_in_A_deep_in_B_and_at_the_lowest_place_eV": {"r²SCAN+rVV10": [4.38, 4.36, 4.46], "HSE06": [5.5, 5.48, 5.58], "with_the_walls_and_no_defect": {"r²SCAN+rVV10": 4.36, "HSE06": 5.48}}, "structure_in_r²SCAN+rVV10": {"about": "The atoms within 3.9 Å of the defect at the lowest of the wall's places, in Å from it.", "atoms": ["Si 0.000 0.000 0.000", "O -1.015 -1.083 -0.700", "O -0.434 -0.167 1.626", "O 1.607 -0.362 0.403", "O 0.411 1.262 -1.071", "O 1.214 -1.244 -2.062", "O 0.586 2.286 1.347", "Zr 1.699 0.680 2.372", "O -2.035 1.586 -1.659", "Zr 1.979 -2.352 -0.303", "O 0.453 -2.877 1.143", "O -2.087 1.951 1.315", "Hf -0.647 -2.181 -2.545", "Hf -0.826 -2.032 2.625", "Zr 1.753 2.948 -0.170", "Zr 1.878 0.483 -2.839", "O -3.632 -0.205 0.430", "O -1.380 -0.517 -3.421", "O 3.058 1.619 -1.447", "O 3.040 1.876 1.180", "Hf -0.686 2.833 -2.536"]}, "notes_on_the_results": {"doubts": ["Deep in A the defect shifted 1 of the rows beside it by over a third of a reversal.", "Deep in B the defect shifted 1 of the rows beside it by over a third of a reversal."]}, "run_times": ["r²SCAN+rVV10 relaxation of the unit cell in our DFT code, with starts or steps proposed by the learned potential PET-MAD, and its Berry phases (12 atoms): 55 s on 8 vCPUs (AMD EPYC).", "r²SCAN+rVV10 relaxations and elastic bands of a clean wall in our DFT code, with starts or steps proposed by the learned potential PET-MAD and a rough term for long-range fields (96 atoms): 1,049 s on 16 vCPUs (AMD EPYC).", "r²SCAN+rVV10 single points in our DFT code, with a search for lower electronic states, 3 runs (96 to 192 atoms): 514 to 5,935 s each on 16 vCPUs (AMD EPYC, Intel Xeon, Intel Xeon Platinum 8488C).", "r²SCAN+rVV10 relaxations and elastic bands of the clean wall in the defect's cell, in our DFT code, with starts or steps proposed by the learned potential PET-MAD (192 atoms): 2,527 s on 32 vCPUs (AMD EPYC).", "r²SCAN+rVV10 relaxations of the defect with the wall at one place, in our DFT code, with starts or steps proposed by the learned potential PET-MAD, 9 runs (192 atoms): 382 to 1,008 s each on 16 vCPUs (AMD EPYC, Intel Xeon).", "r²SCAN+rVV10 relaxations in our DFT code, where the defect's forms at the wall's places differed, from each other's, 2 runs (192 atoms): 4,017 to 4,034 s each on 16 vCPUs (AMD EPYC, Intel Xeon 6975P-C).", "a search by the learned potential PET-MAD for forms of the defect with one anion moved far, and r²SCAN+rVV10 relaxations in our DFT code of any low ones, 8 runs (192 atoms): 62 to 396 s each on 16 vCPUs (AMD EPYC 9755, AMD EPYC 9R45, Intel Xeon, Intel Xeon 6975P-C).", "r²SCAN+rVV10 elastic bands of one step of the wall, in our DFT code, with starts or steps proposed by the learned potential PET-MAD, 5 runs (192 atoms): 1,093 to 9,373 s each on 16 vCPUs (AMD EPYC, Intel Xeon, Intel Xeon 6975P-C).", "r²SCAN relaxation of the unit cell in our DFT code, with starts or steps proposed by the learned potential PET-MAD, and its Berry phases (12 atoms): 61 s on 8 vCPUs (AMD EPYC).", "r²SCAN single points in our DFT code, with a search for lower electronic states, 2 runs (192 atoms): 1,567 to 3,520 s each on 16 vCPUs (AMD EPYC, Intel Xeon 6975P-C).", "PBEsol relaxation of the unit cell in our DFT code, with starts or steps proposed by the learned potential PET-MAD, and its Berry phases (12 atoms): 62 s on 8 vCPUs (AMD EPYC).", "PBEsol single points in our DFT code, with a search for lower electronic states, 2 runs (192 atoms): 370 to 1,227 s each on 16 vCPUs (Intel Xeon, Intel Xeon Platinum 8488C).", "LDA relaxation of the unit cell in our DFT code, with starts or steps proposed by the learned potential PET-MAD, and its Berry phases (12 atoms): 55 s on 8 vCPUs (AMD EPYC).", "LDA single points in our DFT code, with a search for lower electronic states, 2 runs (192 atoms): 613 to 1,039 s each on 16 vCPUs (Intel Xeon, Intel Xeon Platinum 8488C).", "HSE06 relaxation of the unit cell in our DFT code, with starts or steps proposed by the learned potential PET-MAD (12 atoms): 60 s on 8 vCPUs (AMD EPYC).", "HSE06 single points in our DFT code, with a search for lower electronic states (192 atoms): 3,895 s on 32 vCPUs (AMD EPYC).", "HSE06 single points in our DFT code, with a search for lower electronic states (192 atoms): 331 s on one H100."]}